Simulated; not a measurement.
{"formula": "KLiCeBr5", "space_group": "C2/c", "property": "band gap", "method": {"name": "HSE06, without phonons or spin–orbit coupling", "program": "dft", "known_error": "We have no test on such magnets, and in our tests on 44 magnetic insulators of 3d metals HSE06 missed the measured gap by 0.7 eV on average."}, "notes": ["Coordinates of k are in the reciprocal axes of the conventional cell.", "The remaining notes are on the crystal's structure and ground state.", "r²SCAN+U can choose the wrong magnetic order, or give one to a crystal that really has none."], "caution": "The crystal's structure or ground state is in some doubt; see the notes after the results.", "values": {"band_gap_eV": 4.81, "gap_type": "direct", "valence_top_at": "zone-boundary point k = (0.5, 0.5, −0.5)", "conduction_bottom_at": "zone-boundary point k = (0.5, 0.5, −0.5)", "least_direct_gap_eV": 4.81, "sizes_of_the_largest_moments_within_atomic_spheres_μB": {"Ce": 0.99}}, "structure": {"cell": {"a": 9.283, "b": 12.752, "c": 10.605, "beta": 112.54}, "sites": [["K", "4e", 0, 0.3622, 0.25], ["Li", "4e", 0, 0.6893, 0.25], ["Ce", "4a", 0, 0, 0], ["Br", "4e", 0, 0.0995, 0.25], ["Br", "8f", 0.1287, 0.199, 0.6278], ["Br", "8f", 0.1806, 0.4309, 0.9381]], "relaxed_in": "r²SCAN+U (U = 1 eV on Ce)", "starting_structure": "a calculated one from the Alexandria database"}, "ground_state": {"method": "r²SCAN+U", "program": "dft", "energy_above_hull_meV_per_atom": 43, "band_gap_eV": 2.13, "magnetic_order": "antiferromagnetic", "kind_of_order_is_decided_in_this_method": false}, "notes_on_the_results": {"notes": ["The remaining notes are on the crystal's structure and ground state.", "The magnetic order is undecided, since the lowest states are too close to rank with confidence."]}, "run_times": {"this_property": ["HSE06 single point with band energies, with its SCF unconverged, 2 runs (16 atoms, 18 k-points, bands at 6 k-points, spin-polarised): 93 s to 2.5 min each on 32 vCPUs (Intel Xeon).", "PBEsol+U single point, 2 runs (16 atoms, 9 k-points, spin-polarised): 40 s to 4.0 min each on 4 vCPUs (Intel Xeon).", "PBEsol+U search for the lowest filling of the orbitals (16 atoms, 9 k-points, spin-polarised, light settings): 2.2 min on 4 vCPUs (Intel Xeon).", "HSE06 single point with band energies (16 atoms, 18 k-points, bands at 8 k-points, spin-polarised): 15 min on 32 vCPUs (Intel Xeon).", "Together these used 10 vCPU-hours."]}}